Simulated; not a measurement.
{"formula": "ScIrCl6", "space_group": "C2", "property": "band gap", "method": {"name": "HSE06, without phonons or spin–orbit coupling, but for the values that name the coupling", "program": "dft", "known_error": "We have no test on such crystals, and in our tests on nine compounds of Pd, Pt or Ir without moments, none an oxide, fluoride or chloride, HSE06 missed the measured gap by 0.3 eV on average, either way."}, "notes": ["If this gap lies between the filled and the empty d levels of Ir, excitations within that shell can absorb light far below it.", "The change that spin–orbit coupling makes to the gap is from HSE06 made self-consistent with it.", "Coordinates of k are in the reciprocal axes of the conventional cell."], "values": {"band_gap_eV": 3.61, "gap_type": "indirect", "valence_top_at": "zone-boundary point k = (0, 1, 0)", "conduction_bottom_at": "zone-boundary point k = (0.5, 0.5, 0)", "least_direct_gap_eV": 3.66, "least_direct_gap_at": "zone-boundary point k = (0.5, 0.5, 0)", "band_gap_with_spin_orbit_eV": 3.51, "least_direct_gap_with_spin_orbit_eV": 3.56}, "structure": {"cell": {"a": 6.063, "b": 10.476, "c": 6.187, "beta": 108.59}, "sites": [["Sc", "2a", 0, 0, 0], ["Ir", "2a", 0, 0.3328, 0], ["Cl", "4c", 0.2311, 0.1746, 0.2396], ["Cl", "4c", 0.2387, 0.3346, 0.7642], ["Cl", "4c", 0.237, 0.4896, 0.2375]], "relaxed_in": "r²SCAN+rVV10", "starting_structure": "a calculated one from the Open Quantum Materials Database"}, "ground_state": {"method": "r²SCAN+rVV10", "program": "dft", "energy_above_hull_meV_per_atom": 18, "band_gap_eV": 2.4, "band_gap_with_spin_orbit_eV": 2.28, "magnetic_order": "none"}, "run_times": {"this_property": ["HSE06 single point with band energies, 2 runs (8 atoms): 12 s (3×3×3 k-mesh, bands at 4 k-points) and 16 s (63 k-points, bands at 9 k-points) on 16 vCPUs.", "HSE06+SOC single point with band energies (8 atoms, 3×3×3 k-mesh, bands at 4 k-points): 36 s on 16 vCPUs (AMD EPYC).", "Together these used 17 vCPU-minutes."]}}